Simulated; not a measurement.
{"formula": "Hf3Co4Si4", "space_group": "Immm", "property": "orbital make-up of the electronic states", "method": {"name": "r²SCAN, with Löwdin's projections of the states", "program": "our DFT code", "known_error": "In our tests on 61 crystals, our DFT code and VASP agreed within 0.05 eV on a centre and 1 point on a share nine times in ten, but another choice of orbitals often changes a share by 10 to 60% of itself, and typically moves a centre by 0.1 eV, or by 0.3 for an early metal's d and 0.7 for a metal's p."}, "notes": ["Our DFT code projects the states on free atoms' orbitals, made orthogonal by Löwdin's method, and our own script averages over energy, so counts and shares are approximate.", "A shell's centre is the mean energy of the middle 80% of its filled states, over all its element's atoms, and its marks are the means around their 10% and 90% points. Its count includes its share of the bonds, so a formally empty shell has one too.", "Energies are from the Fermi level, and states are counted down to −12 eV, or −17 for Hf 5d and Si 3p. A shell may have gaps between its marks, so its centre is a mean and needn't be a level. Weight in a distant band can pull a mark far out, and the centre too.", "Densities of states are of both spins, and are converged to about 5%, except beside narrow peaks and in dips. Those at the Fermi level are averaged over about 0.1 eV, so beside a steep edge they take in its tail.", "The rest of the states lies in shells that aren't named, such as most elements' outer s, or in no orbital, as between the atoms. Most metals' empty p shells aren't projected on, so their neighbours' counts and shares take in part of that weight.", "These states are calculated without spin–orbit coupling, which would split Hf 5d.", "The remaining notes are on the crystal's structure and ground state.", "r²SCAN puts the magnetic metals Cr, Fe and Co too low in energy beside many of their compounds, so one that has been made can seem unstable, most of all where that element is among its competing phases.", "r²SCAN can give a metal moments that are too large, or that the real one lacks, and can choose the wrong order."], "values": {"filled_shells": {"Hf 5d": {"electrons_per_atom": 3.3, "centre_eV": -3.0, "lower_mark_eV": -7.5, "upper_mark_eV": -0.7}, "Co 3d": {"electrons_per_atom": 7.9, "centre_eV": -2.03, "lower_mark_eV": -4.0, "upper_mark_eV": -0.7}, "Si 3p": {"electrons_per_atom": 3.0, "centre_eV": -3.85, "lower_mark_eV": -6.5, "upper_mark_eV": -1.3}}, "states_at_the_fermi_level_per_eV_per_atom": 0.44, "mean_states_per_eV_per_atom_in_ranges_from_the_fermi_level": {"−1.5 to 0 eV": 0.96, "−0.3 to 0 eV": 0.52, "0 to 0.3 eV": 0.58, "0 to 1.5 eV": 0.46}, "shares_at_the_fermi_level_percent": {"Co 3d": 55, "Hf 5d": 26, "Si 3p": 13, "the rest": 7}, "states_at_the_fermi_level_per_eV_per_atom_of_its_element": {"Hf 5d": 0.42, "Co 3d": 0.66, "Si 3p": 0.16}}, "structure": {"cell": {"a": 3.767, "b": 6.388, "c": 12.539}, "sites": [["Hf", "2a", 0, 0, 0], ["Hf", "4j", 0.5, 0, 0.3721], ["Co", "8l", 0, 0.3019, 0.3241], ["Si", "4h", 0, 0.1955, 0.5], ["Si", "4i", 0, 0, 0.2167]], "relaxed_in": "r²SCAN", "starting_structure": "a calculated one from the Alexandria database"}, "ground_state": {"method": "r²SCAN", "program": "our DFT code", "energy_above_hull_meV_per_atom": 14, "magnetic_order": "ferromagnetic"}, "notes_on_the_results": {"notes": ["Within 1.5 eV of the Fermi level the density of states, per eV and atom and averaged over about 0.1 eV, is highest (1.46) at −1.35 eV. Within 1.5 eV of the Fermi level it is lowest (0.34) at +0.50 eV."]}, "run_times": {"this_property": ["Our DFT code, r²SCAN single point with density of states (11 atoms, 10×10×10 k-mesh, 18×18×18 k-mesh for the density of states, spin-polarised): 2.9 min on 16 vCPUs (AMD EPYC)."]}}